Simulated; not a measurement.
{"formula": "YMgNi", "space_group": "Pmma", "property": "optical response and colour of a metal", "method": {"name": "r²SCAN", "program": "dft", "known_error": "In our tests on 21 metals, its reflectance near 633 nm missed the measured one by 4 percentage points in the median, but by 19 to 28 in copper, TiN and AuAl₂, and in an earlier test by 38 in VN."}, "notes": ["The spectrum is that of independent particles, without local fields or spin–orbit coupling. The free electrons' damping isn't calculated, but taken as 0.1 eV. The transitions between bands are smeared by 0.1 eV, and their lifetimes, which would smooth peaks and dips, are left out.", "A reflectance is a flat surface's at normal incidence, and the colour is that of its mirror reflection in daylight. They and ε are means over polarisations. The film is free-standing and has that mean ε, and the sunlight is AM1.5G. The sphere is far smaller than the wavelength, and a value for a range is a mean over photon energy.", "The lowest plasmon is taken as the first energy at which ε₁ rises through zero with an ε₂ under 2, or under 5 if that zero is sharp. The strongest peak of energy loss can lie far higher. Over 8 eV ε₁ often grazes zero, so the plasmon can be many eV wide, and another zero could have counted. Its energy hasn't been tested against measurement."], "structure": {"cell": {"a": 12.595, "b": 3.92, "c": 7.436}, "sites": [["Y", "2e", 0.25, 0, 0.1416], ["Y", "4i", 0.0444, 0, 0.7726], ["Mg", "2f", 0.25, 0.5, 0.7963], ["Mg", "4j", 0.1288, 0.5, 0.4322], ["Ni", "2e", 0.25, 0, 0.5608], ["Ni", "4j", 0.0888, 0.5, 0.0551]], "relaxed_in": "r²SCAN", "starting_structure": "a calculated one from the Alexandria database"}, "values": {"unscreened_plasma_energy_of_free_electrons_eV": 3.1, "least_unscreened_plasma_energy_over_polarisations_eV": 2.3, "polarisation_of_plasmon_and_onset": "along b", "lowest_plasmon_eV": 12.54, "interband_onset_eV": null, "reflectance_percent": {"450 nm": 57, "550 nm": 58, "633 nm": 58, "650 nm": 59}, "permittivity_at_633_nm": {"ε1": -5.3, "ε2": 16}, "interband_ε2": {"0.5 eV": 102, "0.75 eV": 61, "1 eV": 33, "1.25 eV": 24, "1.5 eV": 21, "2 eV": 16, "3 eV": 10, "5 eV": 3.9}, "plasmonic_quality_−ε1/ε2_at_633_nm": 0.32, "colour_CIELAB": {"L*": 81, "a*": 0, "b*": 1, "C*": 1}, "sunlight_absorbed_by_an_opaque_piece_percent": 36, "daylight_through_a_10_nm_film_percent": 27, "width_of_hyperbolic_range_eV": 0.0, "absorption_of_a_small_sphere_in_water_um2_per_um3": {"400 to 700 nm": 19, "700 to 1350 nm": 5.6}, "mean_interband_ε2_from_800_to_2500_nm": 44}, "ground_state": {"method": "r²SCAN", "program": "dft", "energy_above_hull_meV_per_atom": 23, "magnetic_order": "none"}, "notes_on_the_results": {"notes": ["The free electrons' plasma energy is 3.10 eV (3.0 along a, 3.8 along b and 2.3 along c). The plasmon is given for light polarised along b, where the crystal conducts best. With the transitions between bands, the lowest plasmon lies at 12.54 eV, where that polarisation's ε₁ rises through zero and ε₂, with the free electrons' part, is 0.55.", "For light polarised along b, the ε₂ of the transitions between bands is already over 1 at 0.3 eV, the lowest energy that is looked at, so no onset is given. A clear window, in which it stays under 1 just above the plasmon, is looked for only where the plasmon lies under 5 eV.", "At 633 nm, depending on the polarisation, it reflects 57% along a, 62% along b and 55% along c, a contrast of 7 points.", "The absorption of a small sphere of it in water has no strong, clear peak between 0.5 and 5 eV, but rises to 121 μm² per μm³ by 5 eV. The sphere's plasmon needs ε₁ near −3.5 and a small ε₂.", "The remaining notes are on the crystal's structure and ground state.", "The crystal lies 23 meV per atom above another structure of this formula, one built by analogy in space group Cmcm."]}, "run_times": {"this_property": ["r²SCAN single point with independent-particle optics (18 atoms, 180 k-points, 90-point k-mesh for the optics, 286 bands, k·p interpolation between the k-points): 3.3 min on 16 vCPUs (Intel Xeon)."]}}